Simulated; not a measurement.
{"formula": "LiOH", "space_group": "P4/nmm", "property": "relaxed structure and ground state", "method": {"name": "rev-vdW-DF2", "program": "VASP 6.6.1", "in_general": "The crystal is relaxed with density functional theory in VASP, a plane-wave PAW code, using rev-vdW-DF2, a nonlocal van der Waals functional, with spin. DFT starts from a learned potential's guess (PET-MAD or PET-OMat) where that lies near the starting structure, and from the starting structure too where the guess goes far. A few collinear magnetic orders are tried wherever a moment survives, and the relaxation keeps the starting symmetry unless such an order lowers it. All this is at 0 K, for perfectly ordered crystals, without zero-point energy, spin–orbit coupling or a Hubbard U. VASP gives the energies, forces and stresses, and our own optimiser moves the atoms and the cell, with the stress corrected for the finite cutoff."}, "structure": {"origin_choice": 2, "cell": {"a": 3.535, "c": 4.33}, "sites": [["Li", "2a", 0.75, 0.25, 0], ["O", "2c", 0.25, 0.25, 0.197], ["H", "2c", 0.25, 0.25, 0.4211]], "relaxed_in": "rev-vdW-DF2", "starting_structure": "a measured one from the Crystallography Open Database", "before_relaxation": {"space_group": "P4/nmm", "origin_choice": 2, "cell": {"a": 3.546, "c": 4.334}, "sites": [["Li", "2a", 0.75, 0.25, 0], ["O", "2c", 0.25, 0.25, 0.1941], ["H", "2c", 0.25, 0.25, 0.4072]]}}, "values": {"volume_Å3_per_atom": 9.02, "density_g_per_cm3": 1.47, "formation_energy_eV_per_atom": -1.619, "band_gap_eV": 4.11, "least_direct_gap_eV": 4.11, "magnetic_order": "none"}, "measured": ["Measured at an unlisted temperature: a = 3.546 Å and c = 4.334 Å (Wyckoff, Crystal Structures, volume 1, 1963; COD 9008958). The relaxed volume is 0.7% smaller. In the measured cell, the relaxed fractional coordinates put every atom within 0.06 Å of its measured place."], "notes_on_the_results": {"notes": ["Relaxed LiOH: space group P4/nmm, 6 atoms in the primitive cell, 9.02 Å³ per atom, 1.47 g/cm³", "Neighbours: Li has 4 O at 1.96 Å [LiO₄, with angles of 101 and 128°]. O has 1 H at 0.97 Å and 4 Li at 1.96 Å. H has 1 O at 0.97 Å, and faces 4 O at 3.00 Å (O–H···O 123°, beyond van der Waals contact). The shortest Li–Li distance is 2.50 Å.", "The strongest bonds, judged by their lengths, form layers, and the shortest contact between those is H–H at 2.59 Å. Between atoms other than H it is O–O at 3.62 Å.", "Formation energy: −1.619 eV per atom, from bcc Li (space group Im-3m), O₂ molecules and H₂ molecules.", "Magnetism: no moments survive from a start with parallel spins.", "Band gap (rev-vdW-DF2): 4.11 eV, direct, at Γ."]}, "run_times": {"this_calculation": ["VASP, rev-vdW-DF2 single point (6 atoms, 5×5×5 k-mesh, spin-polarised, light settings): 35 s on 16 vCPUs (Intel Xeon).", "The learned potential PET-OMat, finite-difference Hessian to precondition DFT's relaxation, 2 runs (6 atoms): 11 to 12 s each on 4 vCPUs (AMD EPYC).", "VASP, rev-vdW-DF2 relaxation, 2 runs (6 atoms): 45 s (5×5×5 k-mesh, 4 steps) and 63 s (360 k-points, 5 steps) on 16 vCPUs (Intel Xeon).", "VASP, rev-vdW-DF2 single point with band energies (6 atoms, 192 k-points, bands at 126 k-points): 31 s on 16 vCPUs (AMD EPYC).", "Together these used 48 vCPU-minutes."]}}